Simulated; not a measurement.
{"property": "XPS core-level shifts at a defect", "host": "litharge-type SnO", "formula": "SnO", "space_group": "P4/nmm", "defect": "F on a site of O next to an interstitial H", "symbol": "F_O–H_i(+2)", "charge": 2, "series": ["Core-level shifts of F in litharge-type SnO", "Core-level shifts of the host's atoms around a guest on a site of O next to an interstitial H in litharge-type SnO"], "method": "Every value is calculated by DFT, and not measured, in the plane-wave PAW program VASP 6.6.1. The cell has 120 sites, on a lattice from r²SCAN in our DFT code, with one mean-value k-point, a cutoff of 410 eV and the PAW files F, H, O and Sn_d. The start is the lowest state of this charge in an earlier search of many sites, shapes and spins, in r²SCAN and HSE06. Its relaxation is in the meta-GGA r²SCAN, as a closed shell. That state's bonds, charges and core levels are used to choose at most three atoms, within 5.5 Å of the defect. On that structure, r²SCAN, the screened hybrid HSE06 and the GGA PBEsol give each one's binding energy as the difference of two total energies (ΔSCF), without and with a whole core hole. Its electron leaves the cell, the valence electrons relax, and the atoms and the other core electrons are held. The hole has no spin, and there is no spin–orbit coupling. Such an energy holds a constant of the PAW file, so only its shift is given, from a reference in the same supercell. Our own code aligns each cell with the perfect one by its far atoms' core levels, and takes out the potential of a charged defect's images, as Kumagai and Oba's point charges (Phys. Rev. B 89, 195205) in the crystal's calculated static permittivity. Bader charges are from critic2, with the smooth valence density summed in the whole density's basins, so they can differ from all-electron ones. The warm-ups start from neutral atoms' density, which in a charged cell draws a harmless warning from VASP's mixer (BRMIX).", "definitions": "A positive shift is to a higher binding energy. It's that between two peaks of one sample, with one Fermi level, in the limit of few defects. A defect that moves the Fermi level also moves all the peaks together, which isn't counted. A charged defect's own potential is counted, with no screening by free carriers or by a nearby defect of the other sign. The initial-state part is from the Kohn–Sham core level in the ground state, and the screening part is the rest, which is negative where the electrons screen the hole better than at the reference. The final state is the one that an SCF with a closed shell reached, and there are no satellites, widths or intensities. Few atoms lie beside a dilute defect, so a shift doesn't show that its peak could be seen. A small v is a vacancy.", "lab_check": "This method missed its lab check, whose mark was a mean miss of 25%. On 36 shifts of a host's atom with one or two known bonds changed, r²SCAN's mean miss was 0.63 eV, or 56% of the measured shifts' mean size (59% in HSE06 and 52% in PBEsol). Of the 34 that were measured at 0.3 eV or more, it gave 33 the right sign and 1 almost no shift, but it gave the smaller shift of Si–H in silicon the wrong sign. All are lines of O, C, Si, Ge or As, so no metal's line was checked, and none was measured at a lone defect in a bulk crystal. They are of the same bond at a surface, at an interface or in a film, where its strain, screening and charge differ. Our shift was too large in 13 of the 14 where our defect was charged (mostly O–H), and too small in 15 of the 22 where it was neutral. On 6 shifts between two forms of a guest, mostly in heavily doped or implanted samples, r²SCAN's mean miss was 2.55 eV (89%), with every sign right. Most of that miss is from two shifts in SiO₂ between forms of opposite charge, which it made about 2.5 times too large.", "known_error": "In our tests in r²SCAN, a cell about twice as large moved 35 shifts at 16 charged defects by a mean 0.02 eV (1.5% of their mean size) and at most 0.08, and 12 shifts at 6 neutral ones by a mean 0.04 eV (6%) and at most 0.15, at a deep defect in silicon. A cutoff of 600 eV with harder PAW files for the light elements moved 20 shifts by a mean 0.01 eV (0.7%). Like atoms' core levels in the perfect cells differ by up to 0.04 eV, and mostly by under 0.01, so a shift of under 0.1 eV means little. Searching 61 defects again, with three times the random moves, found a lower state at 7 of their 183 stable charges (4%).", "notes": ["H has no core level."], "lines": [{"line": "F 1s", "atom": "F1", "which": "the defect's own F", "neighbours_in_r²SCAN": "4 Sn at 2.26 to 2.48 Å and 4 O at 2.51 to 2.72 Å", "Bader_charge_in_r²SCAN_e": -0.83, "against": "the line of F_O(+1) in the same crystal", "shift_eV": {"r²SCAN": -0.1, "HSE06": -0.1, "PBEsol": -0.09}, "agreement_between_methods": "The three methods agree that it's within 0.1 eV of zero. They span 0.01 eV.", "parts_in_r²SCAN_eV": {"initial_state": -0.1, "screening": 0.0}, "alignment_and_images_included_in_r²SCAN_eV": 0.16, "reference_sites_in_r²SCAN": [{"neighbours": "4 Sn at 2.37 to 2.38 Å and 4 O at 2.62 to 2.63 Å", "Bader_charge_e": -0.84}]}, {"line": "O 1s", "atom": "O3", "which": "an O that is bonded to H, and is on or near a site of its own, 1.0 Å from the nearest part of the defect", "neighbours_in_r²SCAN": "1 H at 0.99 Å, 3 Sn at 2.26 to 2.39 Å and 1 F at 2.51 Å", "Bader_charge_in_r²SCAN_e": -1.31, "against": "the line of O in the perfect crystal", "shift_eV": {"r²SCAN": 1.8, "HSE06": 1.81, "PBEsol": 1.66}, "agreement_between_methods": "The three methods agree on the sign. They span 0.15 eV, or 9% of their mean size.", "parts_in_r²SCAN_eV": {"initial_state": 1.22, "screening": 0.58}, "alignment_and_images_included_in_r²SCAN_eV": 0.32, "reference_sites_in_r²SCAN": [{"neighbours": "4 Sn at 2.23 Å", "Bader_charge_e": -1.32}]}, {"line": "Sn 3d", "atom": "Sn7", "which": "the Sn whose bonds the defect changes most, or one of several such, which is on or near a site of its own, 2.5 Å from the nearest part of the defect", "neighbours_in_r²SCAN": "3 O at 2.11 to 2.33 Å and 1 F at 2.48 Å", "Bader_charge_in_r²SCAN_e": 1.31, "against": "the line of Sn in the perfect crystal", "shift_eV": {"r²SCAN": 0.58, "HSE06": 0.62, "PBEsol": 0.55}, "agreement_between_methods": "The three methods agree on the sign. They span 0.07 eV, or 12% of their mean size.", "parts_in_r²SCAN_eV": {"initial_state": 0.67, "screening": -0.09}, "alignment_and_images_included_in_r²SCAN_eV": 0.32, "reference_sites_in_r²SCAN": [{"neighbours": "4 O at 2.23 Å", "Bader_charge_e": 1.32}]}], "structure_in_r²SCAN": {"shape": "One F lies on a 4-fold site of O, with 4 Sn at 2.26 to 2.48 Å, 4 O at 2.51 to 2.72 Å and 1 H at 2.60 Å. One H lies between the sites, with 1 O at 0.99 Å. Those two atoms are 2.60 Å apart. Of the host's other atoms, these have drawn apart: Sn–O from 2.22 to 3.13 Å.", "largest_force_eV_per_Å": 0.03, "triplet_above_the_closed_shell_at_this_structure_and_k_point_eV": 0.8, "nearest_and_most_shifted_atoms": {"columns": "atom, x, y and z (Å from the defect's middle), Bader charge (e), and initial-state shift (eV; F 1s, O 1s and Sn 3d) from its own site in the perfect crystal, or for one of the defect's own atoms from its reference", "rows": ["F1 0.339 -1.001 -0.760 -0.83 -0.10", "H2 -0.338 1.001 0.760 +0.58 –", "O3 -0.982 0.987 0.011 -1.31 +1.22", "Sn4 0.392 -2.987 -1.835 +1.34 +0.51", "Sn5 2.349 -0.893 0.564 +1.33 +0.54", "Sn6 0.395 1.265 -1.755 +1.32 +0.61", "Sn7 -1.675 -1.131 0.690 +1.31 +0.67", "Sn8 -1.525 3.232 0.628 +1.32 +0.42", "O9 2.214 -2.757 -0.609 -1.31 +0.34", "Sn10 0.397 1.081 3.262 +1.34 +0.28", "O11 -1.513 -2.858 -0.626 -1.30 +0.53", "O12 0.375 3.129 -0.640 -1.31 +0.45", "O13 2.161 1.019 -0.611 -1.31 +0.49", "Sn14 2.301 3.031 0.550 +1.32 +0.40", "O15 -3.303 -0.756 -0.591 -1.31 +0.58", "O16 -3.231 2.842 -0.623 -1.31 +0.44", "Sn17 -3.508 1.059 -1.829 +1.28 +0.56"]}, "references": {"F_O(+1)": "One F lies on a 4-fold site of O, with 4 Sn at 2.37 to 2.38 Å and 4 O at 2.62 to 2.63 Å."}, "primitive_cell_Å": ["3.8079 0.0000 0.0000", "0.0000 3.8079 0.0000", "0.0000 0.0000 4.9387"], "supercell_matrix": [[-1, -2, 2], [2, 1, 2], [-2, 3, 0]], "nearest_image_Å": 13}, "run_times": ["r²SCAN relaxation in VASP, with core levels and a triplet's single point, 2 runs (120 to 121 atoms): 728 to 1,397 s each on 16 vCPUs (AMD EPYC, Intel Xeon).", "r²SCAN relaxation of the perfect cell in VASP, with core levels (120 atoms): 358 s on 16 vCPUs (Intel Xeon).", "r²SCAN single point in VASP, and its Bader charges in critic2, 3 runs (120 to 121 atoms): 279 to 309 s each on 16 vCPUs (AMD EPYC, Intel Xeon).", "r²SCAN single points without a core hole and with each, in VASP, from a semilocal warm-up, 4 runs (120 to 121 atoms): 776 to 1,772 s each on 16 vCPUs (AMD EPYC, Intel Xeon).", "HSE06 single point without a core hole, in VASP, from a semilocal warm-up, 3 runs (120 to 121 atoms): 1,103 to 2,009 s each on 16 vCPUs (AMD EPYC).", "HSE06 single point with a core hole, in VASP, from a semilocal warm-up, 6 runs (120 to 121 atoms): 1,287 to 2,070 s each on 16 vCPUs (AMD EPYC, Intel Xeon).", "PBEsol single points without a core hole and with each, in VASP, from a semilocal warm-up, 4 runs (120 to 121 atoms): 269 to 465 s each on 16 vCPUs (AMD EPYC, Intel Xeon).", "PBEsol single point without a core hole, in VASP, from a semilocal warm-up (120 atoms): 191 s on 16 vCPUs (AMD EPYC)."]}